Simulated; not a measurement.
{"formula": "Ba2GdPaO6", "space_group": "C2/m", "property": "band gap", "method": {"name": "HSE06, without phonons or spin–orbit coupling, but for the values that name the coupling", "program": "dft", "known_error": "In our three tests on gaps that end in an empty f level, HSE06 without spin–orbit coupling lay 0 to 1.1 eV above the measured optical gap."}, "notes": ["The least direct gap is taken within one spin.", "That is with the moments along c, and is only an estimate, since a magnet's band edges may be other states in the two methods.", "Coordinates of k are in the reciprocal axes of the conventional cell.", "The remaining notes are on the crystal's structure and ground state.", "Few compounds of Pa have been made, so a missing competing phase is likelier than usual.", "r²SCAN can choose the wrong magnetic order, or give one to a crystal that really has none."], "caution": "The crystal's structure or ground state is in some doubt; see the notes after the results.", "structure": {"cell": {"a": 10.756, "b": 6.213, "c": 6.263, "beta": 125.56}, "sites": [["Ba", "4i", 0.25, 0, 0.7404], ["Gd", "2a", 0, 0, 0], ["Pa", "2d", 0, 0.5, 0.5], ["O", "4i", 0.2576, 0, 0.1749], ["O", "8j", 0.0462, 0.256, 0.3033]], "relaxed_in": "r²SCAN", "starting_structure": "a guess, made by putting other elements into another crystal's structure, and relaxing or resizing it with learned potentials"}, "values": {"band_gap_eV": 5.27, "gap_type": "indirect", "valence_top_at": "zone-boundary point k = (1, 0, 0)", "conduction_bottom_at": "zone-boundary point k = (0, 0, 0.5)", "least_direct_gap_eV": 5.36, "least_direct_gap_at": "zone-boundary point k = (1, 0, 0)", "band_gap_with_spin_orbit_eV": 5.07}, "ground_state": {"method": "r²SCAN", "program": "dft", "energy_above_hull_meV_per_atom": 0, "band_gap_eV": 3.62, "band_gap_with_spin_orbit_eV": 3.42, "magnetic_order": "ferromagnetic", "kind_of_order_is_decided_in_this_method": false}, "notes_on_the_results": {"notes": ["Both edges belong to the majority spin.", "The gap with spin–orbit coupling is HSE06's, less the 0.20 eV that the coupling takes from the gap in r²SCAN on this structure.", "The remaining notes are on the crystal's structure and ground state.", "Learned potentials relaxed some other structures of this formula and put them higher, and DFT didn't calculate them, so one may still be lower.", "The magnetic order is undecided, since the lowest states are too close to rank with confidence.", "The gap depends on the order: in r²SCAN and on the same k-points, another state, with opposed spins and no net moment, has a gap that is 0.07 eV wider."]}, "run_times": {"this_property": ["HSE06 single point with band energies (10 atoms, 3×3×3 k-mesh, bands at 6 k-points, spin-polarised): 2.1 min on 16 vCPUs (Intel Xeon)."]}}